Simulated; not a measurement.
{"formula": "Cr", "space_group": "Im-3m", "property": "sound speeds, the Debye temperature, and rough estimates of the thermal conductivity", "method": {"name": "Christoffel's equation for sound, starting from the crystal as relaxed in BLYP", "program": "dft", "run_in": "BLYP", "by_quantity": ["Debye temperature, longitudinal speed of sound, transverse speed of sound: BLYP, from the elastic constants"], "in_general": "The elastic constants, from strained cells in the ground state's own method, give the speeds and the Debye temperature. Cahill's model gives the conductivity of a glass, and Slack's formula a rough one for the crystal, with no scattering calculated and the anharmonicity guessed from Poisson's ratio. In our test on 51 measured crystals, with r²SCAN's elastic constants, Slack's was typically off by a factor of 2.6, either way. The ground state's own program gives the stresses. Our own scripts fit the elastic constants to them, and apply the published formulas."}, "structure": {"cell": {"a": 2.903}, "sites": [["Cr", "2a", 0, 0, 0]], "relaxed_in": "BLYP", "starting_structure": "a measured one from the Crystallography Open Database"}, "values": {"longitudinal_sound_speed_of_a_polycrystal_in_km/s": 6.57, "shear_sound_speed_of_a_polycrystal_in_km/s": 3.9, "Debye_mean_of_the_sound_speeds_in_km/s": 4.25, "highest_sound_speed_in_any_direction_in_km/s": 7.38, "lowest_sound_speed_in_any_direction_in_km/s": 3.35, "acoustic_impedance_of_a_polycrystal_in_MRayl": 46.4, "Debye_temperature_from_the_elastic_constants_in_K": 550, "least_lattice_thermal_conductivity_at_300_K_by_Cahill's_model_in_W/(m_K)": 1.24, "lattice_thermal_conductivity_at_300_K_by_Slack's_formula_in_W/(m_K)": null}, "notes_on_the_results": {"notes": ["Sound, from the elastic constants by the DFT code's BLYP: in a polycrystal 6.57 km/s lengthwise and 3.90 in shear, from a bulk modulus of 162 GPa, a shear modulus of 107 GPa and a density of 7.06 g/cm³. Its acoustic impedance is 46.4 MRayl.", "The three waves' speeds in km/s are 7.38, 3.35 and 3.35 along a. Over all directions they range from 3.35 to 7.38.", "Debye temperature: 550 K, from a mean speed of 4.25 km/s, which is over the single crystal's directions and weights the slowest waves most.", "Cahill's model gives 1.24 W/(m K) at 300 K for the conductivity that its lattice would have as a glass, which is roughly the least that it could have.", "In BLYP it is a metal, whose electrons carry and scatter heat, so Slack's estimate is left out."]}, "run_times": {"this_calculation": ["BLYP relaxation in a fixed cell for the elastic constants, 2 runs (2 atoms, 28×28×28 k-mesh, spin-polarised, 1 step): 9 to 15 s each on 16 vCPUs (AMD EPYC).", "BLYP relaxation in a fixed cell for the elastic constants (2 atoms, 28×28×28 k-mesh, spin-polarised, 1 step): 6 s on 4 vCPUs (AMD EPYC).", "Together these used 6.8 vCPU-minutes."]}}